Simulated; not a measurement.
{"formula": "MnRhIr3", "space_group": "Cm", "property": "Bader charges", "method": {"name": "r²SCAN, with Bader's analysis of the density", "program": "our DFT code", "known_error": "In our tests on over 100 crystals, our DFT code's and VASP's mean charges of an element differed by 0.01 e in the median, and by about 0.3 e at most, in perchlorates, where our DFT code's match a calculation with all the electrons."}, "notes": ["Sites are numbered by element in the order of the structure's list, and are given only where an element's atoms differ by 0.05 e or more.", "A Bader charge is not an oxidation state: in a salt it's usually smaller, and in an alloy it also counts how the atoms share the space.", "Our own script averages the atoms' charges, and gives any maximum of the density on a bond between two like atoms of a non-metal or metalloid to those atoms.", "Electrons between the atoms, as in an electride, count as an atom's unless the density has a maximum there.", "The values leave out spin–orbit coupling.", "The remaining notes are on the crystal's structure and ground state.", "r²SCAN can give a metal moments that are too large, or that the real one lacks, and can choose the wrong order."], "values": {"mean_charges_e": {"Mn": 0.9, "Rh": -0.05, "Ir": -0.28}, "charges_of_unlike_sites_e": {"Rh1": -0.1, "Rh2": 0.01, "Ir1": -0.14, "Ir2": -0.14, "Ir3": -0.41, "Ir4": -0.21, "Ir5": -0.36, "Ir6": -0.45}, "mean_basin_volumes_Å3": {"Mn": 9.6, "Rh": 13.6, "Ir": 15.5}}, "structure": {"cell": {"a": 13.723, "b": 3.835, "c": 5.393, "beta": 100.75}, "sites": [["Mn", "2a", 0, 0, 0], ["Mn", "2a", 0.402, 0, 0.6977], ["Rh", "2a", 0.6015, 0, 0.8021], ["Rh", "2a", 0.8015, 0, 0.3976], ["Ir", "2a", 0.2012, 0, 0.1005], ["Ir", "2a", 0.2017, 0, 0.5997], ["Ir", "2a", 0.4028, 0, 0.1985], ["Ir", "2a", 0.6011, 0, 0.3017], ["Ir", "2a", 0.802, 0, 0.8981], ["Ir", "2a", 1.0016, 0, 0.4998]], "relaxed_in": "r²SCAN", "starting_structure": "a calculated one from the Alexandria database"}, "ground_state": {"method": "r²SCAN", "program": "our DFT code", "energy_above_hull_meV_per_atom": 20, "magnetic_order": "antiferromagnetic"}, "run_times": {"this_property": ["Our DFT code, r²SCAN single point with Bader charges (20 atoms, 336 k-points, spin-polarised): 3.0 min on 16 vCPUs (Intel Xeon)."]}}